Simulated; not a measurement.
{"formula": "In(SeH)Se", "space_group": "Cc", "property": "one free layer's structure and bands, and the energy to peel it off the crystal", "method": {"name": "r²SCAN+rVV10, with HSE06 for the gap that is marked so", "program": "dft", "known_error": "In our tests its exfoliation energies lay within the wide scatter of measurements for three crystals and 35% under the one measurement for a fourth, the gaps of 11 monolayers were on average a fifth narrower than tunnelling spectra give on a substrate (which itself narrows them), and the ionisation energies of three dichalcogenides were within 0.15 eV of the usual values on a substrate, so that with the narrow gaps their affinities came out 0.4 to 0.6 eV too large, while wide-gap BN's ionisation energy was 1.5 eV too small. Those tests were all without HSE06."}, "notes": ["A layer's two faces differ, and the crystal's layers all point one way, so the free layer's energy includes that of the field across it, which the crystal lacks.", "The layer is polar, so its ionisation energies and affinities are for its lower face and then its upper one, by the heights in its structure.", "The layer's values leave out spin–orbit coupling.", "The shortest contact between the crystal's layers is H–Se.", "The layer was relaxed with about 14 Å of vacuum between its images, keeping its symmetry, and wasn't tested for distortions or unstable vibrations. Its cell is converged to about 0.3% by its stress, with any steps made between relaxations in fixed cells.", "The space group and the ground state are the bulk crystal's, as are the sizes of the errors in the later notes, though their warnings about the method hold for the layer too."], "caution": "Some of these results are doubtful; see the notes after them.", "structure": {"free_layer": {"layer_group_in_its_standard_setting": "pb11", "cell": {"a": 4.061, "b": 6.965, "gamma": 90.0}, "columns": ["element", "x", "y", "height_Å"], "atoms": [["In", 0.2585, 0.5819, -0.652], ["In", 0.7415, 0.0819, -0.652], ["H", 0.0634, 0.7548, 1.883], ["H", 0.9366, 0.2548, 1.883], ["Se", 0.2435, 0.9162, -1.883], ["Se", 0.7565, 0.4162, -1.883], ["Se", 0.2971, 0.5914, 1.858], ["Se", 0.7029, 0.0914, 1.858]], "relaxed_in": "r²SCAN+rVV10"}, "bulk_crystal": {"cell": {"a": 13.961, "b": 4.061, "c": 6.965, "beta": 99.6}, "sites": [["In", "4a", 0, 0.2437, 0], ["H", "4a", 0.1857, 0.4381, 0.2338], ["Se", "4a", 0.1831, 0.2075, 0.068], ["Se", "4a", 0.4111, 0.246, 0.8046]], "relaxed_in": "r²SCAN+rVV10", "starting_structure": "a calculated one from the Alexandria database"}}, "values": {"exfoliation_energy_meV_per_Å2": 14.0, "exfoliation_energy_meV_per_atom": 49, "layer_band_gap_eV": 1.35, "layer_gap_is_direct": true, "layer_valence_top_at": "Γ", "layer_conduction_bottom_at": "Γ", "layer_band_gap_hse06_eV": 1.89, "layer_ionisation_energy_eV": [5.44, 5.8], "layer_electron_affinity_eV": [4.09, 4.44], "layer_step_in_vacuum_level_eV": 0.36, "layer_magnetic_order": "none", "layer_thickness_between_outermost_nuclei_Å": 3.77, "layer_strain_when_freed_percent": 0.0, "layer_spacing_in_the_crystal_Å": 6.88, "shortest_contact_between_layers_Å": 3.36}, "ground_state": {"method": "r²SCAN+rVV10", "program": "dft", "energy_above_hull_meV_per_atom": 6, "magnetic_order": "none"}, "notes_on_the_results": {"notes": ["Where the edges lie is less sure than the gap, since other valleys may come close.", "In HSE06, by the DFT code, at the same positions and without spin–orbit coupling or a dipole correction, the layer's gap is 1.89 eV, direct or nearly so. The crystal's gap in HSE06 is 1.57 eV.", "The remaining notes are on the crystal's structure and ground state.", "At its size, the gap in r²SCAN+rVV10 is typically 20 to 40% too narrow, by our tests, and can be under half the real one."]}, "run_times": {"this_property": ["r²SCAN+rVV10 single point, 9 runs (8 atoms): from 18 s to 32 s (both of those: 96 k-points) on 4 vCPUs (Intel Xeon), summing to 3.5 min.", "r²SCAN+rVV10 relaxation in a fixed cell, 6 runs (8 atoms): from 6 s (24 k-points, cell with vacuum, 5 steps) to 20 s (96 k-points, 4 steps) on 16 vCPUs, summing to 69 s.", "r²SCAN+rVV10 single point with band energies (8 atoms, 24 k-points, bands at 51 k-points, cell with vacuum): 17 s on 16 vCPUs (Intel Xeon).", "r²SCAN+rVV10 single point with band energies (8 atoms, 24 k-points, bands at 12 k-points, cell with vacuum): 23 s on 4 vCPUs (Intel Xeon).", "HSE06 single point with band energies (8 atoms, 30 k-points, bands at 1 k-point): 62 s on 32 vCPUs (Intel Xeon).", "HSE06 single point (8 atoms, 80 k-points): 20 s on 16 vCPUs (Intel Xeon).", "Together these used 77 vCPU-minutes."]}}